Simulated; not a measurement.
{"formula": "Mg2HgSe3", "space_group": "Cc", "property": "doping limits", "method": {"name": "r²SCAN+rVV10 supercells of the charged native defects, at one k-point, corrected for their size, and set against HSE06's band edges", "program": "VASP 6.6.1, with our DFT code for the band edges and the permittivity, and pydefect 0.10.1 for the correction", "known_error": "Where two crystals' limits differed by 0.75 eV or more, the one with the lower value had reached the higher measured carrier density in 26 of 26 p-type pairs, mostly against three oxides, and 36 of 47 n-type ones, and in wide gaps the limits can be too hopeful by 0.7 eV or more."}, "notes": ["The limits are from vacancies of Mg, Hg and Se; interstitial Mg, Hg and Se; the antisites Se on Mg, Se on Hg, Mg on Se and Hg on Se. Net charges are in brackets, with any spin. With its electrons paired, each is taken at its usual charges, or, if it has none, at growing charges of both signs, up to one that is too great for it, and beyond 4 only as far as its ions' full charges lead. Unpaired electrons are tried where one of those states has a level for them. A listed state needn't be the defect's stable one anywhere in the gap, and at a high charge may include carriers that the host traps beside it. The supercell has 48 atoms, and its images lie 11.2 Å apart. There, at one mean-value k-point, away from Γ, VASP relaxed 95 defect structures with PBEsol, and then, with r²SCAN+rVV10, each defect's best at each charge that it held. A relaxation stops, often at its first step in the second functional, once it is predicted to gain under 4 meV more in the first or 8 meV in the second, and that gain is counted. One that runs out of steps may have up to 50 meV left. The size correction (after Kumagai and Oba) uses a static permittivity of 9.6 to 10.8 by axis.", "A limit is the Fermi level at which the first of these native defects costs nothing, and says nothing of whether a dopant dissolves or is shallow.", "The remaining notes are on the crystal's structure and ground state.", "The gap in r²SCAN+rVV10 is typically 20 to 30% too narrow, by our tests."], "caution": "Some of these results are doubtful; see the notes after them.", "values": {"host_band_gap_eV": 2.2, "p_type_limit_above_valence_band_eV": 0.33, "n_type_limit_below_conduction_band_eV": -0.06, "growth_for_these_limits": "the best for each doping"}, "structure": {"cell": {"a": 7.337, "b": 12.709, "c": 7.361, "beta": 109.6}, "sites": [["Mg", "4a", 0, 0.0821, 0], ["Mg", "4a", 0.0043, 0.2491, 0.5003], ["Hg", "4a", 0.0036, 0.4137, -0.0001], ["Se", "4a", 0.3707, 0.0876, 0.116], ["Se", "4a", 0.3745, 0.2571, 0.6309], ["Se", "4a", 0.3896, 0.4161, 0.1309]], "relaxed_in": "r²SCAN+rVV10", "starting_structure": "a calculated one from the Alexandria database"}, "ground_state": {"method": "r²SCAN+rVV10", "program": "our DFT code", "energy_above_hull_meV_per_atom": 33, "magnetic_order": "none"}, "notes_on_the_results": {"notes": ["Aligned by the mean electrostatic potential, HSE06's valence-band top lies 0.30 eV below r²SCAN+rVV10's, and its conduction-band bottom 0.18 eV above r²SCAN+rVV10's, whose gap is 1.72 eV with the supercell's settings. These values leave out spin–orbit coupling, which narrows the ground state's gap by 0.10 eV. The chemical potentials are bounded by the crystal's competing phases, calculated in our DFT code with r²SCAN+rVV10 at 0 K. Any lower form of its own formula is ignored. These energies put the crystal 33 meV per atom above its competing phases of other formulas, so it is taken as level with them, which narrows the chemical potentials' range or fixes them.", "p-type limit: 0.33 eV, counted from the valence-band top into the gap. With the Fermi level there, interstitial Mg (2+) costs nothing. This is with chemical potentials, counted from the elements at 0 K, of −2.88 eV for Mg, −0.44 eV for Hg and −0.07 eV for Se, in equilibrium with solid HgSe from the Materials Project, solid MgSe from the Materials Project and solid MgSe₂ from the Materials Project.", "In that growth, with the Fermi level at the valence-band top, the formation energies, in the order in which the donors would pin it, are −0.66 eV for interstitial Mg (2+), −0.36 eV for interstitial Hg (2+), 0.25 eV for the Se vacancy (2+), 0.29 eV for Se on Mg (2+), 0.38 eV for Hg on Se (2+), 0.60 eV for Se on Hg (2+), 1.48 eV for Mg on Se (4+), 0.82 eV for Se on Mg (+, spin 1/2), 1.79 eV for Mg on Se (2+), 0.96 eV for Se on Hg (+, spin 1/2) and 1.98 eV for Hg on Se (+, spin 1/2). Interstitial Mg (2+) has 4 Se at 2.52 to 2.57 Å.", "n-type limit: −0.06 eV, counted from the conduction-band bottom into the gap, and so inside the band. Only with the Fermi level there would the Mg vacancy (2−) cost nothing. By HSE06's edges that is too near the edge to tell whether n-type doping is hindered. This is with chemical potentials, counted from the elements at 0 K, of −2.44 eV for Mg, 0.00 eV for Hg and −0.51 eV for Se, in equilibrium with elemental Hg, solid HgSe from the Materials Project and solid MgSe from the Materials Project.", "In that growth, with the Fermi level at the conduction-band bottom, the formation energies, in the order in which the acceptors would pin it, are 0.13 eV for the Mg vacancy (2−), 0.34 eV for the Hg vacancy (2−), 1.53 eV for the Se vacancy (2−), 1.66 eV for Se on Mg (2−), 2.61 eV for Hg on Se (2−), 1.67 eV for the Mg vacancy (−, spin 1/2), 1.83 eV for the Se vacancy (−, spin 1/2), 1.86 eV for the Hg vacancy (−, spin 1/2), 2.14 eV for Se on Mg (−, spin 1/2), 2.35 eV for interstitial Se (−, spin 1/2), 2.62 eV for Hg on Se (−, spin 1/2), 5.39 eV for Mg on Se (2−) and 4.30 eV for Mg on Se (−, spin 1/2). Where a defect costs more at a greater charge, by these energies it never takes that charge with the Fermi level in the gap. For interstitial Se (2−), a lower form of Mg on Se (2−), Mg on Se (4−) and Hg on Se (4−) there is only a rough estimate from PBEsol, by which each would pin the Fermi level later. Around the Mg vacancy (2−), its 4 nearest Se (at first 2.56 Å away) move about 0.2 Å inwards.", "Se on Mg (4+), Se on Mg (3+), Se on Hg (4+), Se on Hg (3+), Hg on Se (4+) and Hg on Se (3+) are left out, since each doesn't hold that charge here, and takes electrons from the valence band or from distant atoms. Se on Mg (4−) and Se on Mg (3−) are left out, since each doesn't hold that charge here, and gives electrons to the conduction band or to distant atoms. Whether a defect holds a charge was tested only in PBEsol or r²SCAN, so a state that is left out might be held with the Fermi level between r²SCAN's band edge and HSE06's. The n-type limit lies beyond r²SCAN's own band edge, so such a state could pin the Fermi level sooner. A hole or an electron in a wide orbital that is made of a band's own states is taken to move with that band's edge from r²SCAN to HSE06. The formation energies above include that change, which is 0.30 eV for the Mg vacancy (−, spin 1/2), 0.30 eV for the Hg vacancy (−, spin 1/2) and 0.36 eV for Mg on Se (2−)."]}, "run_times": {"this_property": ["Our DFT code, r²SCAN single point, 2 runs (12 atoms): 9 s (3×3×3 k-mesh) and 46 s (5×5×5 k-mesh) on 4 vCPUs.", "Our DFT code, r²SCAN single point with band energies, 2 runs (12 atoms, 3×3×3 k-mesh): 12 s (bands at 13 k-points) and 52 s (bands at 78 k-points) on 4 vCPUs.", "Our DFT code, HSE06 single point with band energies (12 atoms, 3×3×3 k-mesh, bands at 2 k-points): 83 s on 16 vCPUs (AMD EPYC).", "Our DFT code, r²SCAN single point with band energies (12 atoms, 4×4×4 k-mesh, bands at 4 k-points): 14 s on 4 vCPUs (AMD EPYC 9R45).", "Our DFT code, r²SCAN DFPT Γ-point phonons, permittivity and Born charges with their ground state (12 atoms, 60 k-points, further k-points of its own for the field's response): 4.9 min on 4 vCPUs (AMD EPYC 9R45).", "pydefect, finite-size charge corrections, 120 runs: 1 to 4 s each on 4 vCPUs (AMD EPYC), summing to 4.8 min.", "Its runs, timed or not, include those on the perfect crystal, and any on an element, but not those behind its hull of competing phases."]}}